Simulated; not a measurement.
{"formula": "Lu2Ni3B6", "space_group": "Cmmm", "property": "surface energy and work function", "of": {"face": "(2 2 1)", "termination": "2 B, with B at 0.14 Å beneath it as cut"}, "method": {"name": "r²SCAN on a slab", "program": "dft", "known_error": "In our r²SCAN tests, work functions were 0.2 eV too low on average and up to 0.7 (37 faces of 16 crystals), and five elements' mean surface energies within 21% of measurement; compounds' are untested."}, "notes": ["The surface stress is rough: in our test on one face of a metal, it went from 0.8 to 1.9 N/m with the mesh and the thickness.", "The cut breaks 23.7 Lu–B (2.68 to 2.72 Å), 15.8 Ni–B (2.10 to 2.19 Å), 11.8 Lu–Ni (2.83 to 2.92 Å), 3.9 B–B (1.74 Å), 3.9 Lu–Lu (3.40 Å) and 3.9 Ni–Ni (2.42 Å) bonds per nm², for the two new faces together.", "The slab is bare and stoichiometric. A learned potential (PET-OMat) chose its cut and starting positions, from which r²SCAN relaxed it. A reconstruction may have been missed, and no other thickness was tried."], "caution": "Some of these results are doubtful; see the notes after them.", "structure": {"cell": {"a": 7.598, "b": 8.557, "c": 3.401}, "sites": [["Lu", "4i", 0, 0.2239, 0], ["Ni", "2c", 0.5, 0, 0.5], ["Ni", "4g", 0.2737, 0, 0], ["B", "4h", 0.1125, 0, 0.5], ["B", "8q", 0.2331, 0.3497, 0.5]], "relaxed_in": "r²SCAN", "starting_structure": "a measured one from the Crystallography Open Database", "slab": {"atoms": 55, "thickness_A": 10.9, "surface_cell": {"a": 5.72, "b": 8.89, "gamma": 85.6}}}, "values": {"surface_energy_J_per_m2": 2.06, "work_function_eV": 4.31, "tensile_surface_stress_averaged_over_directions_N_per_m": 1.8, "outer_atoms_move_out_from_slab_middle_A": {"B": -0.15}}, "ground_state": {"method": "r²SCAN", "program": "dft", "energy_above_hull_meV_per_atom": 0, "magnetic_order": "ferromagnetic", "kind_of_order_is_decided_in_this_method": false}, "notes_on_the_results": {"notes": ["The slab loses the crystal's weak moments, of up to 0.23 μB, so its energy is counted from the crystal without them. A run can lose moments even where they would lower its energy, so a slab with moments may be lower.", "The remaining notes are on the crystal's structure and ground state.", "The magnetic order is undecided, since the lowest states are too close to rank with confidence. DFT often gives a metal weak moments that the real one lacks, so this one's may not be real."]}, "run_times": {"this_property": ["The learned potential PET-OMat, first guess at the structure, which DFT may not use (11 atoms): 13 s on 4 vCPUs (AMD EPYC).", "The learned potential PET-OMat, screening and relaxations of candidate slabs, 3 runs (at most 96 atoms): from 65 s (1 face) to 2.7 min (13 faces) on 16 vCPUs, summing to 5.1 min.", "r²SCAN relaxation in a fixed cell, 4 runs (spin-polarised, cell with vacuum): from 49 s (22 atoms, 77 k-points, 6 steps) to 8.9 min (55 atoms, 35 k-points, 5 steps) on 16 vCPUs, summing to 15 min.", "r²SCAN single point, 9 runs: from 42 s (11 atoms, 2,048 k-points, spin-polarised) to 2.6 min (33 atoms, 128 k-points, spin-polarised, cell with vacuum) on 16 vCPUs, summing to 11 min.", "Together these used 8.2 vCPU-hours.", "These runs were for 3 cuts of its faces together."]}}